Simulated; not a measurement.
{"formula": "Ba3IrO5", "space_group": "Immm", "property": "Bader charges", "method": {"name": "r²SCAN, with Bader's analysis of the density", "program": "our DFT code", "known_error": "In our tests on over 100 crystals, our DFT code's and VASP's mean charges of an element differed by 0.01 e in the median, and by about 0.3 e at most, in perchlorates, where our DFT code's match a calculation with all the electrons."}, "notes": ["Sites are numbered by element in the order of the structure's list, and are given only where an element's atoms differ by 0.05 e or more.", "A Bader charge is not an oxidation state: in a salt it's usually smaller, and in an alloy it also counts how the atoms share the space.", "Our own script averages the atoms' charges, and gives any maximum of the density on a bond between two like atoms of a non-metal or metalloid to those atoms.", "Electrons between the atoms, as in an electride, count as an atom's unless the density has a maximum there.", "The values leave out spin–orbit coupling.", "The remaining notes are on the crystal's structure and ground state.", "Without a U, r²SCAN can turn an insulating oxide or halide with moments into a metal.", "r²SCAN can give a metal moments that are too large, or that the real one lacks, and can choose the wrong order."], "caution": "The crystal's structure or ground state is in some doubt; see the notes after the results.", "structure": {"cell": {"a": 3.881, "b": 6.183, "c": 12.504}, "sites": [["Ba", "2a", 0, 0, 0], ["Ba", "4j", 0.5, 0, 0.2855], ["Ir", "2c", 0.5, 0.5, 0], ["O", "2d", 0.5, 0, 0.5], ["O", "8l", 0, 0.2368, 0.3815]], "relaxed_in": "r²SCAN", "starting_structure": "a calculated one, made by putting other elements into a structure from the Materials Project or the Crystallography Open Database and relaxing it with the learned potential PET-OMat"}, "values": {"mean_charges_e": {"Ba": 1.52, "Ir": 1.68, "O": -1.25}, "charges_of_unlike_sites_e": {"Ba1": 1.58, "Ba2": 1.49, "O1": -1.09, "O2": -1.29}, "mean_basin_volumes_Å3": {"Ba": 23.6, "Ir": 12.0, "O": 13.4}}, "ground_state": {"method": "r²SCAN", "program": "our DFT code", "energy_above_hull_meV_per_atom": 21, "magnetic_order": "ferromagnetic", "kind_of_order_is_decided_in_this_method": false}, "notes_on_the_results": {"notes": ["The remaining notes are on the crystal's structure and ground state.", "The magnetic order is undecided, since the lowest states are too close to rank with confidence.", "Spin–orbit coupling takes the ground state's largest spin moment from 0.35 to 0.22 μB."]}, "run_times": {"this_property": ["Our DFT code, r²SCAN single point with Bader charges (9 atoms, 648 k-points, spin-polarised): 21 s on 16 vCPUs (AMD EPYC)."]}}